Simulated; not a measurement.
{"fragment": "Ni(CO)", "formula": "NiCO", "covered_by": "Ni*, 18 in the cell, or 15.6 a nm²", "face": "NiSi₂(111)", "about": "Part of a network of reactions for the thermal atomic layer deposition of NiSi2 on itself. The slab was cut from the crystal at rev-vdW-DF2's lattice (a = 5.437 Å), and is 10.9 Å thick, with its lowest 50% of atoms held and Si outermost. In rev-vdW-DF2 it had the lowest surface energy of 18 endings of 9 low-index faces that aren't polar, each in its smallest cell, at chemical potentials midway between those of the film's equilibria with its two neighbouring solids. In rev-vdW-DF2's tests of this slab with Cl, CO and an adatom, a finer k-mesh than the energies' moved an energy of adsorption by up to 0.02 eV (2.5%), a wider cell (where the site was the same) by 0.009 eV (1.1%), and more held layers by 0.01 eV (1.2%), where the percentages are of those energies' mean size.", "method": "Plane-wave PAW DFT in our DFT code. rev-vdW-DF2 made the structures and vibrations, from starts that learned potentials proposed, and r²SCAN+rVV10, optB88-vdW and RPBE are single points on those structures. optB88-vdW is close kin to rev-vdW-DF2, so their agreement shows little. RPBE has no dispersion, so it binds large fragments too weakly, to the slab and to each other. A star marks what is adsorbed. Energies are electronic, with no zero-point energy unless they say so. PET-MAD ran with D3 dispersion. The slab is Ni36Si72, with its lowest 54 atoms held, in a cell of 1.15 nm² by 30 Å, with a dipole correction. Its k-mesh is 2×2 shifted for structures and 3×3 shifted for energies, which are extrapolated from a Gaussian smearing of 0.2 eV. Each energy had a search for lower electronic states. rev-vdW-DF2's also tested for a magnet, and the other methods have spin only where it found one. But r²SCAN+rVV10, which favours magnets, was tried with spin on this layer in any case. In a bond or a structure the slab's atoms are marked (s) and the layer's (l), and z is from the slab's highest atom under the layer alone. Atoms count as bonded within 1.22 times the sum of their covalent radii plus 0.1 Å, and hollows of different stacking aren't told apart. Wavenumbers are with the slab held still, so by the reduced mass the stretch of a bond to one of its atoms is too low, by up to about half where that atom is much the lighter. The layer is held still too, so the stretch of a heavy atom's bond to one of its light atoms can be several times too low. The layer serves as the surface. Its atoms stay near their places in the lowest arrangement found in which all touch the slab, and none of the slab's moves by over about 1.8 Å. Each energy is taken against that layer alone. Whatever the equation names is added to the whole layer. Whether such a layer would form, or last at a process's temperature, isn't tested here.", "the_layer_alone_in_rev-vdW-DF2": {"copies_by_their_bonds": {"Ni to 3 Ni and 4 Si": 9, "Ni to 1 Ni and 3 Si": 9}, "contacts_of_bonding_length_between_copies": {"Ni–Ni": 27}, "it_rebuilds_the_face": "It moves atoms of the slab by up to about 1.4 Å."}, "known_errors": ["Against 9 binding energies of H, O and small molecules on Ru, Rh and Ir, derived from measurements, the mean absolute error was 0.33 eV (29% of the mean size) in rev-vdW-DF2, 0.49 (43%) in r²SCAN+rVV10, 0.33 (29%) in optB88-vdW and 0.29 (25%) in RPBE. In rev-vdW-DF2, all of them were too strong. RPBE's error is mostly that of NH₃ and two alkanes, which it binds too weakly or not at all. In rev-vdW-DF2, 7 differences between them of over 0.2 eV (0.61 on average) were 25% off, and 100% had the right sign. So rev-vdW-DF2 missed our pass mark (0.2 eV and 25%, with differences under 50% off and 85% right in sign). Trends between faces are barely tested. No measured case had a halogen, a precursor or a large ligand, or was on Mo or a compound.", "In all 26 whole reactions that were checked against tabulated enthalpies (of metal halides, carbonyls and RuO₄), all four methods put the way from the gaseous precursor to the film too far uphill, by a mean 1.6 to 1.9 eV a molecule (47% to 57% of the mean size). Their spread doesn't show this error, and how it's shared among the steps is unknown.", "That check is of clean faces. Among spectators only two values were checked, water's binding among O on Ru and CO's barrier to burning among O on Rh (with 0.44 of a layer, against the measured 0.5), and the mean absolute error was 0.18 eV (20% of the mean size) in rev-vdW-DF2, 0.33 (37%) in r²SCAN+rVV10, 0.18 (21%) in optB88-vdW and 0.27 (30%) in RPBE. These are too few for a pass.", "A lower arrangement may exist. A fragment that is no step's reactant has seldom had such a start.", "Of 161 random states and tops on covered faces, a search twice as long from another seed found one lower by over 0.1 eV for 29 (18%), by 1.12 eV at most, and only a higher one for 25. It found one for 1 of the 2 that had none.", "In 14 random cases with no spin in the narrower cells, VASP's r²SCAN+rVV10 gave the saddles' heights over their two ends within 0.008 eV of this program's on average (1.0% of their mean size), and 0.04 eV at worst."], "search": "The learned potential PET-MAD relaxed 112 starts, and then 64 changes to the lowest. Another learned potential relaxed the lowest again, with more starts. DFT relaxed 5 of the proposed structures.", "reaction": "Ni(solid) + CH4(g) + H2O(g) → Ni(CO)* + 3 H2(g)", "its_energy_eV": {"covered": {"rev-vdW-DF2": 1.47, "r²SCAN+rVV10": 1.7, "optB88-vdW": 1.39, "RPBE": 1.62, "range": "0.31 eV, 20% of their mean size (0.31 eV without RPBE)", "signs": "agree"}, "clean": {"rev-vdW-DF2": 0.94, "r²SCAN+rVV10": 1.13, "optB88-vdW": 0.89, "RPBE": 1.07}}, "rise_from_the_clean_face_eV": {"rev-vdW-DF2": 0.53, "r²SCAN+rVV10": 0.57, "optB88-vdW": 0.5, "RPBE": 0.56, "range": "0.07 eV, 13% of their mean size (0.07 eV without RPBE)", "signs": "agree"}, "in_rev-vdW-DF2": {"bonded": "Ni to 4 Ni and 3 Si", "bonded_on_the_clean_face": "Ni to 3 Ni and 4 Si", "bonds_to_the_slab_Å": {"Ni1–Ni(l)": [2.31, 2.47, 2.47, 2.47], "Ni1–Si(s)": [2.72, 2.72, 2.75]}, "own_bonds_Å": {"Ni1–C2": 1.75, "C2–O3": 1.15}, "bader_charge_e": -0.02, "bader_charges_e": {"Ni1": 0.16, "C2": 0.92, "O3": -1.1}, "work_function_eV": {"the_layer_alone": 4.96, "with_it": 5.15}, "wavenumbers_cm-1": "31 34 131 132 166 362 362 516 2017", "structure_Å": "Ni1 0.00 0.00 1.65; C2 0.00 0.00 3.40; O3 0.00 -0.01 4.55; Si(s) 0.00 -2.21 0.07; Si(s) -1.92 1.11 0.03; Si(s) 1.91 1.11 0.07; Ni(l) 0.00 0.00 -0.65; Ni(l) -0.01 2.22 0.58; Ni(l) -1.93 -1.10 0.58; Ni(l) 1.92 -1.11 0.58"}, "run_times": ["a search for a fragment's layers with the learned potential PET-MAD (135 atoms): 3,081 s on 16 vCPUs (AMD EPYC).", "anneals by molecular dynamics, and relaxations with a learned potential, and not DFT (126 atoms): 50 s on one shared H100.", "relaxations with a learned potential, and not DFT, 2 runs (126 to 129 atoms): 1 to 24 s each on one shared H100.", "rev-vdW-DF2 relaxation of a slab in our DFT code, 7 runs (126 to 129 atoms): 175 to 684 s each on 16 vCPUs (AMD EPYC, Intel Xeon).", "rev-vdW-DF2 single point on a slab in our DFT code, with a search for lower electronic states, 5 runs (126 to 129 atoms): 41 to 1,512 s each on 16 vCPUs (AMD EPYC, Intel Xeon).", "a search for a fragment's poses with the learned potential PET-MAD (129 atoms): 1,084 s on 16 vCPUs (Intel Xeon).", "r²SCAN+rVV10 single point on a slab in our DFT code, with a search for lower electronic states, 2 runs (126 to 129 atoms): 201 to 452 s each on 16 vCPUs (AMD EPYC, Intel Xeon).", "optB88-vdW single point on a slab in our DFT code, with a search for lower electronic states, 2 runs (126 to 129 atoms): 110 to 188 s each on 16 vCPUs (Intel Xeon).", "RPBE single point on a slab in our DFT code, with a search for lower electronic states, 2 runs (126 to 129 atoms): 60 to 62 s each on 16 vCPUs (AMD EPYC).", "r²SCAN+rVV10 single point on a slab in our DFT code, with a search for lower electronic states, 2 runs (126 to 129 atoms): 540 to 729 s each on 32 vCPUs (Intel Xeon).", "rev-vdW-DF2 force constants of an adsorbate by finite differences in our DFT code (129 atoms): 403 s on 16 vCPUs (AMD EPYC)."]}